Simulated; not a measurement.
{"material": "amorphous Hf₀.₆Ge₀.₄O₂ on GaN", "family": "amorphous insulators on GaN and silicon carbide", "design": {"channel": "GaN", "host": "Hf", "guest": "Ge", "share": 0.4, "nitrogen": 0}, "what": "one periodic stack of amorphous Hf₀.₆Ge₀.₄O₂ and GaN(0001), with two interfaces", "formula": "Ga120Hf22Ge15H18N120O83", "method": "Quenched from the melt with the learned potential PET-MAD, and partly relaxed in r²SCAN with the channel's inner planes held. The barriers use this stack's line-up, HSE06 edges for the channel, and dielectric-dependent PBE0 edges for the vibrating glass. The channel is two mirrored halves, whose backs are capped with hydrogen and face each other across a gap.", "check_against_measurements": {"summary": "Barriers for holes were compared with 18 photoemission values from three groups, mostly of simple oxides on GaN. A change of insulator within one group's values was 0.63 eV off, against 1.03 eV for predicting no change, but among the metal oxides alone it was hardly better than predicting no change. Barriers for electrons failed the same check (1.6 eV off, no better than no change), and oxynitrides, the interface's own dipole and the other properties are unchecked.", "properties": {"barrier for holes": {"bar": "missed, with an error in a change of 0.63 eV, where 0.5 was allowed and predicting no change gives 1.03", "least_change_taken_as_resolved": "0.65 eV"}}, "failed": {"barrier for electrons": "an error in a change of 1.63 eV, against a bar of 0.50 and 1.60 for predicting no change"}}, "known_limit": "Against 12 measured cases on GaN and SiC, ten of this method's conduction edges were within about 0.8 eV, as often high as low. MgO's was about 3 eV too low, and that of an oxide of Al and Ti 1.5 eV too high. So a change in the barrier for electrons between insulators was no better than predicting none.", "caveats": ["By our own rule, a cell is partly crystallised if its cations' strongest Bragg peak is over half a perfect crystal's. Glassy ones have 0.15 to 0.4 of it, and some lie between.", "The hybrid's gaps of these glasses can miss those of real films by about 2 eV either way. Silica's is 9.9 eV against a measured 8.9 (Afanas'ev and Stesmans, 2000), and MgO's barriers on GaN are 2.3 eV for holes and 0.1 for electrons, against a measured 1.2 and 2.8 (Supardan and colleagues, 2019)."], "against_photoemission": "This very pair wasn't compared. In the check's HfO₂ on GaN, the barrier for holes is 0.31 eV above the median of 2 series of measurements (whose values span 1.3 eV). This design may miss by another amount.", "quench_ps": 13.8, "partly_crystallised": false, "strongest_bragg_peak_of_the_cations": 0.26, "barriers_ev": {"electrons": 1.675, "holes": 1.412}, "r2scan_gap_at_one_k_point_ev": 2.362, "largest_force_left_ev_angstrom": 0.098, "structure_from_learned_potential": {"lattice_angstrom": [[9.567, 5.524, 0.0], [-9.567, 5.524, 0.0], [0.0, 0.0, 46.262]], "sites_fractional": [["Ga", 0.9963, 0.5021, 0.6082], ["Ga", 0.1719, 0.834, 0.6034], ["Ga", 0.9943, 0.9965, 0.6049], ["Ga", 0.1658, 0.3329, 0.6097], ["Ga", 0.3346, 0.667, 0.6083], ["Ga", 0.3314, 0.1686, 0.6066], ["Ga", 0.5031, 0.5034, 0.6072], ["Ga", 0.6639, 0.8381, 0.6034], ["Ga", 0.4986, 0.005, 0.6057], ["Ga", 0.6774, 0.3334, 0.6043], ["Ga", 0.8301, 0.6675, 0.6057], ["Ga", 0.8271, 0.1733, 0.6089], ["N", 0.1691, 0.6646, 0.5924], ["N", 0.3327, 0.0045, 0.5914], ["N", 0.1629, 0.1681, 0.5935], ["N", 0.3331, 0.4975, 0.5943], ["N", 0.4935, 0.8345, 0.5925], ["N", 0.505, 0.3358, 0.5945], ["N", 0.6668, 0.6698, 0.5922], ["N", 0.8319, 0.0065, 0.5919], ["N", 0.664, 0.1619, 0.5901], ["N", 0.8371, 0.5075, 0.5914], ["N", 0.0005, 0.8308, 0.5924], ["N", 0.0005, 0.3356, 0.5952], ["Ga", 0.1672, 0.6655, 0.5505], ["Ga", 0.334, 0.001, 0.5498], ["Ga", 0.166, 0.1675, 0.5509], ["Ga", 0.3327, 0.4994, 0.5513], ["Ga", 0.498, 0.8333, 0.5504], ["Ga", 0.5009, 0.3337, 0.5511], ["Ga", 0.6668, 0.6668, 0.55], ["Ga", 0.8332, 0.0019, 0.5503], ["Ga", 0.6669, 0.1653, 0.5494], ["Ga", 0.8348, 0.5013, 0.5499], ["Ga", 0.9998, 0.8327, 0.5501], ["Ga", 0.9998, 0.3332, 0.5518], ["N", 0.0, 0.5, 0.5365], ["N", 0.1667, 0.8333, 0.5365], ["N", 0.0, 0.0, 0.5365], ["N", 0.1667, 0.3333, 0.5365], ["N", 0.3333, 0.6667, 0.5365], ["N", 0.3333, 0.1667, 0.5365], ["N", 0.5, 0.5, 0.5365], ["N", 0.6667, 0.8333, 0.5365], ["N", 0.5, 0.0, 0.5365], ["N", 0.6667, 0.3333, 0.5365], ["N", 0.8333, 0.6667, 0.5365], ["N", 0.8333, 0.1667, 0.5365], ["Ga", 0.0, 0.5, 0.4942], ["Ga", 0.1667, 0.8333, 0.4942], ["Ga", 0.0, 0.0, 0.4942], ["Ga", 0.1667, 0.3333, 0.4942], ["Ga", 0.3333, 0.6667, 0.4942], ["Ga", 0.3333, 0.1667, 0.4942], ["Ga", 0.5, 0.5, 0.4942], ["Ga", 0.6667, 0.8333, 0.4942], ["Ga", 0.5, 0.0, 0.4942], ["Ga", 0.6667, 0.3333, 0.4942], ["Ga", 0.8333, 0.6667, 0.4942], ["Ga", 0.8333, 0.1667, 0.4942], ["N", 0.1667, 0.6667, 0.4804], ["N", 0.3333, 1.0, 0.4804], ["N", 0.1667, 0.1667, 0.4804], ["N", 0.3333, 0.5, 0.4804], ["N", 0.5, 0.8333, 0.4804], ["N", 0.5, 0.3333, 0.4804], ["N", 0.6667, 0.6667, 0.4804], ["N", 0.8333, 1.0, 0.4804], ["N", 0.6667, 0.1667, 0.4804], ["N", 0.8333, 0.5, 0.4804], ["N", 0.0, 0.8333, 0.4804], ["N", 1.0, 0.3333, 0.4804], ["Ga", 0.1667, 0.6667, 0.4381], ["Ga", 0.3333, 1.0, 0.4381], ["Ga", 0.1667, 0.1667, 0.4381], ["Ga", 0.3333, 0.5, 0.4381], ["Ga", 0.5, 0.8333, 0.4381], ["Ga", 0.5, 0.3333, 0.4381], ["Ga", 0.6667, 0.6667, 0.4381], ["Ga", 0.8333, 1.0, 0.4381], ["Ga", 0.6667, 0.1667, 0.4381], ["Ga", 0.8333, 0.5, 0.4381], ["Ga", 0.0, 0.8333, 0.4381], ["Ga", 1.0, 0.3333, 0.4381], ["N", 0.0, 0.5, 0.4242], ["N", 0.1667, 0.8333, 0.4242], ["N", 0.0, 0.0, 0.4242], ["N", 0.1667, 0.3333, 0.4242], ["N", 0.3333, 0.6667, 0.4242], ["N", 0.3333, 0.1667, 0.4242], ["N", 0.5, 0.5, 0.4242], ["N", 0.6667, 0.8333, 0.4242], ["N", 0.5, 0.0, 0.4242], ["N", 0.6667, 0.3333, 0.4242], ["N", 0.8333, 0.6667, 0.4242], ["N", 0.8333, 0.1667, 0.4242], ["Ga", 0.0, 0.5, 0.3819], ["Ga", 0.1667, 0.8333, 0.3819], ["Ga", 0.0, 0.0, 0.3819], ["Ga", 0.1667, 0.3333, 0.3819], ["Ga", 0.3333, 0.6667, 0.3819], ["Ga", 0.3333, 0.1667, 0.3819], ["Ga", 0.5, 0.5, 0.3819], ["Ga", 0.6667, 0.8333, 0.3819], ["Ga", 0.5, 0.0, 0.3819], ["Ga", 0.6667, 0.3333, 0.3819], ["Ga", 0.8333, 0.6667, 0.3819], ["Ga", 0.8333, 0.1667, 0.3819], ["N", 0.1667, 0.6667, 0.3681], ["N", 0.3333, 1.0, 0.3681], ["N", 0.1667, 0.1667, 0.3681], ["N", 0.3333, 0.5, 0.3681], ["N", 0.5, 0.8333, 0.3681], ["N", 0.5, 0.3333, 0.3681], ["N", 0.6667, 0.6667, 0.3681], ["N", 0.8333, 1.0, 0.3681], ["N", 0.6667, 0.1667, 0.3681], ["N", 0.8333, 0.5, 0.3681], ["N", 0.0, 0.8333, 0.3681], ["N", 1.0, 0.3333, 0.3681], ["H", 0.3333, 1.0, 0.346], ["H", 0.1667, 0.1667, 0.346], ["H", 0.3333, 0.5, 0.346], ["H", 0.5, 0.8333, 0.346], ["H", 0.6667, 0.6667, 0.346], ["H", 0.6667, 0.1667, 0.346], ["H", 0.8333, 0.5, 0.346], ["H", 0.0, 0.8333, 0.346], ["H", 1.0, 0.3333, 0.346], ["Ga", 0.0021, 0.4957, 0.9982], ["Ga", 0.1652, 0.8297, 0.0003], ["Ga", 0.9961, 0.9957, 0.0004], ["Ga", 0.1665, 0.3294, 0.0005], ["Ga", 0.3301, 0.6609, 0.005], ["Ga", 0.3292, 0.1596, 0.0004], ["Ga", 0.4981, 0.4902, 0.9991], ["Ga", 0.6601, 0.8241, 0.0025], ["Ga", 0.5012, 0.9955, 0.0017], ["Ga", 0.6699, 0.3314, 0.9992], ["Ga", 0.8255, 0.6568, 0.9964], ["Ga", 0.8326, 0.1623, 0.001], ["N", 0.1604, 0.663, 0.0148], ["N", 0.3318, 0.9961, 0.014], ["N", 0.1648, 0.162, 0.0139], ["N", 0.3355, 0.4947, 0.0146], ["N", 0.4968, 0.8286, 0.0161], ["N", 0.4989, 0.3241, 0.0134], ["N", 0.6625, 0.6567, 0.0137], ["N", 0.8296, 0.9954, 0.0149], ["N", 0.6664, 0.1643, 0.0137], ["N", 0.8365, 0.4981, 0.0129], ["N", 0.995, 0.8256, 0.0119], ["N", 0.9997, 0.3294, 0.0138], ["Ga", 0.1644, 0.666, 0.0566], ["Ga", 0.333, 0.9997, 0.0563], ["Ga", 0.1664, 0.1661, 0.0561], ["Ga", 0.3344, 0.4987, 0.0566], ["Ga", 0.5003, 0.8334, 0.0574], ["Ga", 0.5003, 0.3321, 0.0558], ["Ga", 0.6664, 0.6646, 0.0558], ["Ga", 0.8333, 0.9999, 0.0565], ["Ga", 0.667, 0.1672, 0.0561], ["Ga", 0.8344, 0.5005, 0.0551], ["Ga", 0.9985, 0.8315, 0.0551], ["Ga", 0.0002, 0.3335, 0.056], ["N", 0.0, 0.5, 0.07], ["N", 0.1667, 0.8333, 0.07], ["N", 0.0, 0.0, 0.07], ["N", 0.1667, 0.3333, 0.07], ["N", 0.3333, 0.6667, 0.07], ["N", 0.3333, 0.1667, 0.07], ["N", 0.5, 0.5, 0.07], ["N", 0.6667, 0.8333, 0.07], ["N", 0.5, 0.0, 0.07], ["N", 0.6667, 0.3333, 0.07], ["N", 0.8333, 0.6667, 0.07], ["N", 0.8333, 0.1667, 0.07], ["Ga", 0.0, 0.5, 0.1123], ["Ga", 0.1667, 0.8333, 0.1123], ["Ga", 0.0, 0.0, 0.1123], ["Ga", 0.1667, 0.3333, 0.1123], ["Ga", 0.3333, 0.6667, 0.1123], ["Ga", 0.3333, 0.1667, 0.1123], ["Ga", 0.5, 0.5, 0.1123], ["Ga", 0.6667, 0.8333, 0.1123], ["Ga", 0.5, 0.0, 0.1123], ["Ga", 0.6667, 0.3333, 0.1123], ["Ga", 0.8333, 0.6667, 0.1123], ["Ga", 0.8333, 0.1667, 0.1123], ["N", 0.1667, 0.6667, 0.1261], ["N", 0.3333, 1.0, 0.1261], ["N", 0.1667, 0.1667, 0.1261], ["N", 0.3333, 0.5, 0.1261], ["N", 0.5, 0.8333, 0.1261], ["N", 0.5, 0.3333, 0.1261], ["N", 0.6667, 0.6667, 0.1261], ["N", 0.8333, 1.0, 0.1261], ["N", 0.6667, 0.1667, 0.1261], ["N", 0.8333, 0.5, 0.1261], ["N", 0.0, 0.8333, 0.1261], ["N", 1.0, 0.3333, 0.1261], ["Ga", 0.1667, 0.6667, 0.1684], ["Ga", 0.3333, 1.0, 0.1684], ["Ga", 0.1667, 0.1667, 0.1684], ["Ga", 0.3333, 0.5, 0.1684], ["Ga", 0.5, 0.8333, 0.1684], ["Ga", 0.5, 0.3333, 0.1684], ["Ga", 0.6667, 0.6667, 0.1684], ["Ga", 0.8333, 1.0, 0.1684], ["Ga", 0.6667, 0.1667, 0.1684], ["Ga", 0.8333, 0.5, 0.1684], ["Ga", 0.0, 0.8333, 0.1684], ["Ga", 1.0, 0.3333, 0.1684], ["N", 0.0, 0.5, 0.1823], ["N", 0.1667, 0.8333, 0.1823], ["N", 0.0, 0.0, 0.1823], ["N", 0.1667, 0.3333, 0.1823], ["N", 0.3333, 0.6667, 0.1823], ["N", 0.3333, 0.1667, 0.1823], ["N", 0.5, 0.5, 0.1823], ["N", 0.6667, 0.8333, 0.1823], ["N", 0.5, 0.0, 0.1823], ["N", 0.6667, 0.3333, 0.1823], ["N", 0.8333, 0.6667, 0.1823], ["N", 0.8333, 0.1667, 0.1823], ["Ga", 0.0, 0.5, 0.2246], ["Ga", 0.1667, 0.8333, 0.2246], ["Ga", 0.0, 0.0, 0.2246], ["Ga", 0.1667, 0.3333, 0.2246], ["Ga", 0.3333, 0.6667, 0.2246], ["Ga", 0.3333, 0.1667, 0.2246], ["Ga", 0.5, 0.5, 0.2246], ["Ga", 0.6667, 0.8333, 0.2246], ["Ga", 0.5, 0.0, 0.2246], ["Ga", 0.6667, 0.3333, 0.2246], ["Ga", 0.8333, 0.6667, 0.2246], ["Ga", 0.8333, 0.1667, 0.2246], ["N", 0.1667, 0.6667, 0.2384], ["N", 0.3333, 1.0, 0.2384], ["N", 0.1667, 0.1667, 0.2384], ["N", 0.3333, 0.5, 0.2384], ["N", 0.5, 0.8333, 0.2384], ["N", 0.5, 0.3333, 0.2384], ["N", 0.6667, 0.6667, 0.2384], ["N", 0.8333, 1.0, 0.2384], ["N", 0.6667, 0.1667, 0.2384], ["N", 0.8333, 0.5, 0.2384], ["N", 0.0, 0.8333, 0.2384], ["N", 1.0, 0.3333, 0.2384], ["H", 0.3333, 1.0, 0.2604], ["H", 0.1667, 0.1667, 0.2604], ["H", 0.3333, 0.5, 0.2604], ["H", 0.5, 0.8333, 0.2604], ["H", 0.6667, 0.6667, 0.2604], ["H", 0.6667, 0.1667, 0.2604], ["H", 0.8333, 0.5, 0.2604], ["H", 0.0, 0.8333, 0.2604], ["H", 1.0, 0.3333, 0.2604], ["Ge", 0.3523, 0.6881, 0.8098], ["Hf", 0.8414, 0.3176, 0.9347], ["O", 0.0923, 0.7352, 0.7521], ["O", 0.3524, 0.1421, 0.7479], ["O", 0.4738, 0.1012, 0.6963], ["O", 0.9774, 0.9966, 0.9614], ["O", 0.5016, 0.4373, 0.9598], ["O", 0.756, 0.8688, 0.6901], ["O", 0.201, 0.3569, 0.9618], ["O", 0.7897, 0.8177, 0.7424], ["O", 0.2998, 0.1427, 0.958], ["Hf", 0.8088, 0.9722, 0.9436], ["O", 0.4123, 0.3116, 0.8093], ["Hf", 0.6622, 0.5931, 0.7448], ["O", 0.7185, 0.4388, 0.8227], ["O", 0.4993, 0.9765, 0.9622], ["Hf", 0.4596, 0.5427, 0.8808], ["O", 0.6488, 0.8439, 0.6429], ["O", 0.1241, 0.9133, 0.6899], ["O", 0.1975, 0.9253, 0.858], ["O", 0.331, 0.4164, 0.9158], ["O", 0.7907, 0.6338, 0.9574], ["Ge", 0.5463, 0.0129, 0.7192], ["O", 0.0002, 0.7194, 0.8149], ["O", 0.0237, 0.3453, 0.9103], ["Hf", 0.0921, 0.379, 0.8683], ["O", 0.037, 0.0714, 0.8723], ["Ge", 0.6723, 0.4931, 0.9354], ["O", 0.895, 0.7073, 0.704], ["O", 0.8219, 0.4765, 0.9129], ["O", 0.2826, 0.3403, 0.8609], ["Hf", 0.2385, 0.3231, 0.8077], ["Hf", 0.2357, 0.1368, 0.86], ["O", 0.1929, 0.8451, 0.6438], ["O", 0.3148, 0.5249, 0.8206], ["Hf", 0.9313, 0.0576, 0.8294], ["O", 0.0196, 0.4694, 0.9582], ["O", 0.8503, 0.8476, 0.8413], ["Ge", 0.5899, 0.9031, 0.8504], ["Hf", 0.3049, 0.7685, 0.8817], ["O", 0.0722, 0.9822, 0.746], ["O", 0.8258, 0.1563, 0.9598], ["O", 0.8019, 0.5212, 0.7452], ["O", 0.5306, 0.537, 0.6472], ["O", 0.7567, 0.038, 0.8494], ["O", 0.054, 0.8908, 0.9158], ["Ge", 0.2152, 0.9882, 0.9313], ["O", 0.9704, 0.4601, 0.8618], ["O", 0.7091, 0.3529, 0.9598], ["O", 0.0609, 0.6128, 0.6994], ["O", 0.7886, 0.8979, 0.9046], ["Hf", 0.9485, 0.9135, 0.7135], ["O", 0.9378, 0.936, 0.6419], ["Ge", 0.8236, 0.9779, 0.6603], ["O", 0.044, 0.5632, 0.6466], ["Hf", 0.3947, 0.7326, 0.7383], ["Hf", 0.9219, 0.8666, 0.8843], ["O", 0.6443, 0.3722, 0.6788], ["O", 0.4954, 0.4171, 0.7442], ["O", 0.6131, 0.6024, 0.6985], ["Hf", 0.3124, 0.0232, 0.6688], ["O", 0.373, 0.7337, 0.9191], ["O", 0.3001, 0.6621, 0.966], ["O", 0.8188, 0.6346, 0.6481], ["Hf", 0.5301, 0.7164, 0.6762], ["O", 0.2079, 0.8545, 0.959], ["O", 0.2225, 0.309, 0.7655], ["O", 0.2574, 0.5532, 0.8824], ["O", 0.2717, 0.9452, 0.7982], ["O", 0.4737, 0.2259, 0.859], ["O", 0.2677, 0.2605, 0.704], ["O", 0.3359, 0.6015, 0.7034], ["O", 0.4988, 0.0525, 0.6445], ["O", 0.1433, 0.1124, 0.8207], ["O", 0.5326, 0.31, 0.9191], ["O", 0.8501, 0.0127, 0.7914], ["Hf", 0.689, 0.8542, 0.7738], ["O", 0.7125, 0.1402, 0.7062], ["Ge", 0.3758, 0.3018, 0.9341], ["O", 0.1656, 0.3502, 0.6516], ["O", 0.505, 0.8563, 0.6984], ["Ge", 0.1699, 0.8351, 0.825], ["Ge", 0.9447, 0.5694, 0.8852], ["O", 0.7094, 0.6745, 0.7892], ["Hf", 0.6635, 0.2021, 0.6694], ["O", 0.3495, 0.6549, 0.6486], ["Ge", 0.1253, 0.256, 0.6864], ["Hf", 0.8018, 0.6516, 0.8246], ["Hf", 0.1708, 0.5309, 0.6753], ["Ge", 0.962, 0.6286, 0.7298], ["O", 0.2588, 0.7361, 0.8356], ["O", 0.8773, 0.6672, 0.8698], ["O", 0.1132, 0.6804, 0.8985], ["Hf", 0.1995, 0.4919, 0.9351], ["O", 0.9866, 0.0856, 0.6878], ["O", 0.4832, 0.9642, 0.8671], ["O", 0.0704, 0.3655, 0.7005], ["O", 0.7746, 0.3238, 0.6358], ["O", 0.5891, 0.935, 0.7508], ["O", 0.5215, 0.6724, 0.7537], ["Ge", 0.3582, 0.8299, 0.9479], ["Hf", 0.2259, 0.9448, 0.7568], ["O", 0.8088, 0.1235, 0.6491], ["O", 0.5762, 0.5324, 0.8484], ["Hf", 0.5117, 0.1376, 0.8945], ["O", 0.2922, 0.6873, 0.7758], ["O", 0.612, 0.5697, 0.9079], ["Hf", 0.0166, 0.7191, 0.6677], ["O", 0.5006, 0.7418, 0.8689], ["O", 0.6555, 0.8268, 0.9636], ["O", 0.3076, 0.1634, 0.6458], ["O", 0.3649, 0.9067, 0.7343], ["O", 0.6939, 0.1813, 0.9067], ["Ge", 0.327, 0.28, 0.7409], ["O", 0.5346, 0.8274, 0.8136], ["Ge", 0.6563, 0.5263, 0.6693], ["O", 0.2854, 0.1436, 0.9057], ["O", 0.0443, 0.2764, 0.8299], ["O", 0.3483, 0.9528, 0.9142], ["Ge", 0.5478, 0.3704, 0.8336]]}, "structure_after_r2scan": {"lattice_angstrom": [[9.567, 5.524, 0.0], [-9.567, 5.524, 0.0], [0.0, 0.0, 46.262]], "sites_fractional": [["Ga", 0.9953, 0.5029, 0.6089], ["Ga", 0.1737, 0.8359, 0.6036], ["Ga", 0.9959, 0.9988, 0.605], ["Ga", 0.1676, 0.3357, 0.6096], ["Ga", 0.3359, 0.669, 0.6083], ["Ga", 0.3329, 0.1714, 0.6065], ["Ga", 0.5043, 0.5055, 0.6073], ["Ga", 0.6652, 0.84, 0.6036], ["Ga", 0.5003, 0.0083, 0.6057], ["Ga", 0.6785, 0.3357, 0.6042], ["Ga", 0.8312, 0.6697, 0.6057], ["Ga", 0.829, 0.1747, 0.6085], ["N", 0.1697, 0.666, 0.5927], ["N", 0.334, 0.0068, 0.5914], ["N", 0.1642, 0.1702, 0.5935], ["N", 0.3347, 0.4999, 0.5942], ["N", 0.4951, 0.837, 0.5926], ["N", 0.5063, 0.3381, 0.5943], ["N", 0.6678, 0.672, 0.5922], ["N", 0.8332, 0.0077, 0.5918], ["N", 0.6659, 0.1645, 0.5901], ["N", 0.8381, 0.51, 0.5913], ["N", 0.002, 0.8329, 0.5926], ["N", 0.002, 0.3381, 0.5952], ["Ga", 0.1672, 0.6656, 0.5508], ["Ga", 0.3341, 0.0013, 0.5498], ["Ga", 0.1662, 0.1679, 0.5509], ["Ga", 0.333, 0.4998, 0.5514], ["Ga", 0.4981, 0.8337, 0.5505], ["Ga", 0.5012, 0.3341, 0.551], ["Ga", 0.667, 0.667, 0.5501], ["Ga", 0.8333, 0.002, 0.5503], ["Ga", 0.667, 0.1655, 0.5494], ["Ga", 0.8352, 0.5018, 0.5499], ["Ga", 0.9999, 0.8328, 0.5502], ["Ga", 0.0001, 0.3338, 0.5519], ["N", 0.0, 0.5, 0.5365], ["N", 0.1667, 0.8333, 0.5365], ["N", 0.0, 0.0, 0.5365], ["N", 0.1667, 0.3333, 0.5365], ["N", 0.3333, 0.6667, 0.5365], ["N", 0.3333, 0.1667, 0.5365], ["N", 0.5, 0.5, 0.5365], ["N", 0.6667, 0.8333, 0.5365], ["N", 0.5, 0.0, 0.5365], ["N", 0.6667, 0.3333, 0.5365], ["N", 0.8333, 0.6667, 0.5365], ["N", 0.8333, 0.1667, 0.5365], ["Ga", 0.0, 0.5, 0.4942], ["Ga", 0.1667, 0.8333, 0.4942], ["Ga", 0.0, 0.0, 0.4942], ["Ga", 0.1667, 0.3333, 0.4942], ["Ga", 0.3333, 0.6667, 0.4942], ["Ga", 0.3333, 0.1667, 0.4942], ["Ga", 0.5, 0.5, 0.4942], ["Ga", 0.6667, 0.8333, 0.4942], ["Ga", 0.5, 0.0, 0.4942], ["Ga", 0.6667, 0.3333, 0.4942], ["Ga", 0.8333, 0.6667, 0.4942], ["Ga", 0.8333, 0.1667, 0.4942], ["N", 0.1667, 0.6667, 0.4804], ["N", 0.3333, 1.0, 0.4804], ["N", 0.1667, 0.1667, 0.4804], ["N", 0.3333, 0.5, 0.4804], ["N", 0.5, 0.8333, 0.4804], ["N", 0.5, 0.3333, 0.4804], ["N", 0.6667, 0.6667, 0.4804], ["N", 0.8333, 1.0, 0.4804], ["N", 0.6667, 0.1667, 0.4804], ["N", 0.8333, 0.5, 0.4804], ["N", 0.0, 0.8333, 0.4804], ["N", 1.0, 0.3333, 0.4804], ["Ga", 0.1667, 0.6667, 0.4381], ["Ga", 0.3333, 1.0, 0.4381], ["Ga", 0.1667, 0.1667, 0.4381], ["Ga", 0.3333, 0.5, 0.4381], ["Ga", 0.5, 0.8333, 0.4381], ["Ga", 0.5, 0.3333, 0.4381], ["Ga", 0.6667, 0.6667, 0.4381], ["Ga", 0.8333, 1.0, 0.4381], ["Ga", 0.6667, 0.1667, 0.4381], ["Ga", 0.8333, 0.5, 0.4381], ["Ga", 0.0, 0.8333, 0.4381], ["Ga", 1.0, 0.3333, 0.4381], ["N", 0.0, 0.5, 0.4242], ["N", 0.1667, 0.8333, 0.4242], ["N", 0.0, 0.0, 0.4242], ["N", 0.1667, 0.3333, 0.4242], ["N", 0.3333, 0.6667, 0.4242], ["N", 0.3333, 0.1667, 0.4242], ["N", 0.5, 0.5, 0.4242], ["N", 0.6667, 0.8333, 0.4242], ["N", 0.5, 0.0, 0.4242], ["N", 0.6667, 0.3333, 0.4242], ["N", 0.8333, 0.6667, 0.4242], ["N", 0.8333, 0.1667, 0.4242], ["Ga", 0.0, 0.5, 0.3819], ["Ga", 0.1667, 0.8333, 0.3819], ["Ga", 0.0, 0.0, 0.3819], ["Ga", 0.1667, 0.3333, 0.3819], ["Ga", 0.3333, 0.6667, 0.3819], ["Ga", 0.3333, 0.1667, 0.3819], ["Ga", 0.5, 0.5, 0.3819], ["Ga", 0.6667, 0.8333, 0.3819], ["Ga", 0.5, 0.0, 0.3819], ["Ga", 0.6667, 0.3333, 0.3819], ["Ga", 0.8333, 0.6667, 0.3819], ["Ga", 0.8333, 0.1667, 0.3819], ["N", 0.1667, 0.6667, 0.3681], ["N", 0.3333, 1.0, 0.3681], ["N", 0.1667, 0.1667, 0.3681], ["N", 0.3333, 0.5, 0.3681], ["N", 0.5, 0.8333, 0.3681], ["N", 0.5, 0.3333, 0.3681], ["N", 0.6667, 0.6667, 0.3681], ["N", 0.8333, 1.0, 0.3681], ["N", 0.6667, 0.1667, 0.3681], ["N", 0.8333, 0.5, 0.3681], ["N", 0.0, 0.8333, 0.3681], ["N", 1.0, 0.3333, 0.3681], ["H", 0.3333, 1.0, 0.346], ["H", 0.1667, 0.1667, 0.346], ["H", 0.3333, 0.5, 0.346], ["H", 0.5, 0.8333, 0.346], ["H", 0.6667, 0.6667, 0.346], ["H", 0.6667, 0.1667, 0.346], ["H", 0.8333, 0.5, 0.346], ["H", 0.0, 0.8333, 0.346], ["H", 1.0, 0.3333, 0.346], ["Ga", 0.0012, 0.4961, 0.9984], ["Ga", 0.1677, 0.8327, 0.9996], ["Ga", 0.9959, 0.9973, 0.0002], ["Ga", 0.166, 0.3292, 0.0009], ["Ga", 0.3313, 0.6631, 0.0025], ["Ga", 0.3306, 0.162, 0.0004], ["Ga", 0.5, 0.4927, 0.9992], ["Ga", 0.6609, 0.8259, 0.0022], ["Ga", 0.5026, 0.9992, 0.0026], ["Ga", 0.6707, 0.3334, 0.9991], ["Ga", 0.8278, 0.6597, 0.9969], ["Ga", 0.8325, 0.164, 0.0006], ["N", 0.163, 0.6648, 0.0138], ["N", 0.3323, 0.9983, 0.0143], ["N", 0.1656, 0.1626, 0.014], ["N", 0.3359, 0.4975, 0.0139], ["N", 0.4961, 0.8291, 0.0157], ["N", 0.4998, 0.3262, 0.0135], ["N", 0.6638, 0.6589, 0.0138], ["N", 0.8296, 0.9972, 0.0148], ["N", 0.6685, 0.1675, 0.0141], ["N", 0.8371, 0.4999, 0.0132], ["N", 0.9975, 0.8282, 0.0118], ["N", 0.9997, 0.3302, 0.0139], ["Ga", 0.1652, 0.6663, 0.056], ["Ga", 0.3328, 0.9999, 0.0564], ["Ga", 0.1664, 0.1661, 0.0562], ["Ga", 0.3345, 0.4998, 0.0562], ["Ga", 0.4998, 0.8328, 0.0571], ["Ga", 0.5004, 0.3323, 0.0558], ["Ga", 0.6666, 0.665, 0.0558], ["Ga", 0.833, 0.0002, 0.0564], ["Ga", 0.6675, 0.1678, 0.0562], ["Ga", 0.8344, 0.5007, 0.0553], ["Ga", 0.999, 0.8318, 0.055], ["Ga", 0.9998, 0.3332, 0.056], ["N", 0.0, 0.5, 0.07], ["N", 0.1667, 0.8333, 0.07], ["N", 0.0, 0.0, 0.07], ["N", 0.1667, 0.3333, 0.07], ["N", 0.3333, 0.6667, 0.07], ["N", 0.3333, 0.1667, 0.07], ["N", 0.5, 0.5, 0.07], ["N", 0.6667, 0.8333, 0.07], ["N", 0.5, 0.0, 0.07], ["N", 0.6667, 0.3333, 0.07], ["N", 0.8333, 0.6667, 0.07], ["N", 0.8333, 0.1667, 0.07], ["Ga", 0.0, 0.5, 0.1123], ["Ga", 0.1667, 0.8333, 0.1123], ["Ga", 0.0, 0.0, 0.1123], ["Ga", 0.1667, 0.3333, 0.1123], ["Ga", 0.3333, 0.6667, 0.1123], ["Ga", 0.3333, 0.1667, 0.1123], ["Ga", 0.5, 0.5, 0.1123], ["Ga", 0.6667, 0.8333, 0.1123], ["Ga", 0.5, 0.0, 0.1123], ["Ga", 0.6667, 0.3333, 0.1123], ["Ga", 0.8333, 0.6667, 0.1123], ["Ga", 0.8333, 0.1667, 0.1123], ["N", 0.1667, 0.6667, 0.1261], ["N", 0.3333, 1.0, 0.1261], ["N", 0.1667, 0.1667, 0.1261], ["N", 0.3333, 0.5, 0.1261], ["N", 0.5, 0.8333, 0.1261], ["N", 0.5, 0.3333, 0.1261], ["N", 0.6667, 0.6667, 0.1261], ["N", 0.8333, 1.0, 0.1261], ["N", 0.6667, 0.1667, 0.1261], ["N", 0.8333, 0.5, 0.1261], ["N", 0.0, 0.8333, 0.1261], ["N", 1.0, 0.3333, 0.1261], ["Ga", 0.1667, 0.6667, 0.1684], ["Ga", 0.3333, 1.0, 0.1684], ["Ga", 0.1667, 0.1667, 0.1684], ["Ga", 0.3333, 0.5, 0.1684], ["Ga", 0.5, 0.8333, 0.1684], ["Ga", 0.5, 0.3333, 0.1684], ["Ga", 0.6667, 0.6667, 0.1684], ["Ga", 0.8333, 1.0, 0.1684], ["Ga", 0.6667, 0.1667, 0.1684], ["Ga", 0.8333, 0.5, 0.1684], ["Ga", 0.0, 0.8333, 0.1684], ["Ga", 1.0, 0.3333, 0.1684], ["N", 0.0, 0.5, 0.1823], ["N", 0.1667, 0.8333, 0.1823], ["N", 0.0, 0.0, 0.1823], ["N", 0.1667, 0.3333, 0.1823], ["N", 0.3333, 0.6667, 0.1823], ["N", 0.3333, 0.1667, 0.1823], ["N", 0.5, 0.5, 0.1823], ["N", 0.6667, 0.8333, 0.1823], ["N", 0.5, 0.0, 0.1823], ["N", 0.6667, 0.3333, 0.1823], ["N", 0.8333, 0.6667, 0.1823], ["N", 0.8333, 0.1667, 0.1823], ["Ga", 0.0, 0.5, 0.2246], ["Ga", 0.1667, 0.8333, 0.2246], ["Ga", 0.0, 0.0, 0.2246], ["Ga", 0.1667, 0.3333, 0.2246], ["Ga", 0.3333, 0.6667, 0.2246], ["Ga", 0.3333, 0.1667, 0.2246], ["Ga", 0.5, 0.5, 0.2246], ["Ga", 0.6667, 0.8333, 0.2246], ["Ga", 0.5, 0.0, 0.2246], ["Ga", 0.6667, 0.3333, 0.2246], ["Ga", 0.8333, 0.6667, 0.2246], ["Ga", 0.8333, 0.1667, 0.2246], ["N", 0.1667, 0.6667, 0.2384], ["N", 0.3333, 1.0, 0.2384], ["N", 0.1667, 0.1667, 0.2384], ["N", 0.3333, 0.5, 0.2384], ["N", 0.5, 0.8333, 0.2384], ["N", 0.5, 0.3333, 0.2384], ["N", 0.6667, 0.6667, 0.2384], ["N", 0.8333, 1.0, 0.2384], ["N", 0.6667, 0.1667, 0.2384], ["N", 0.8333, 0.5, 0.2384], ["N", 0.0, 0.8333, 0.2384], ["N", 1.0, 0.3333, 0.2384], ["H", 0.3333, 1.0, 0.2604], ["H", 0.1667, 0.1667, 0.2604], ["H", 0.3333, 0.5, 0.2604], ["H", 0.5, 0.8333, 0.2604], ["H", 0.6667, 0.6667, 0.2604], ["H", 0.6667, 0.1667, 0.2604], ["H", 0.8333, 0.5, 0.2604], ["H", 0.0, 0.8333, 0.2604], ["H", 1.0, 0.3333, 0.2604], ["Ge", 0.3501, 0.7051, 0.8102], ["Hf", 0.8397, 0.3217, 0.9341], ["O", 0.0931, 0.7506, 0.7522], ["O", 0.361, 0.1565, 0.7485], ["O", 0.4793, 0.1099, 0.696], ["O", 0.9736, 0.0009, 0.9616], ["O", 0.5064, 0.4438, 0.9602], ["O", 0.7603, 0.8777, 0.6907], ["O", 0.1943, 0.349, 0.962], ["O", 0.7986, 0.8288, 0.7429], ["O", 0.3063, 0.1511, 0.9582], ["Hf", 0.806, 0.9749, 0.9433], ["O", 0.4183, 0.3419, 0.8092], ["Hf", 0.6676, 0.6043, 0.7449], ["O", 0.7227, 0.4563, 0.8233], ["O", 0.5072, 0.9895, 0.9634], ["Hf", 0.4664, 0.5607, 0.8826], ["O", 0.6543, 0.8483, 0.643], ["O", 0.1293, 0.9219, 0.6901], ["O", 0.1868, 0.945, 0.858], ["O", 0.3364, 0.4261, 0.917], ["O", 0.7971, 0.6402, 0.9579], ["Ge", 0.5522, 0.0233, 0.7191], ["O", 0.0053, 0.7335, 0.815], ["O", 0.0234, 0.3507, 0.9094], ["Hf", 0.1025, 0.3975, 0.8679], ["O", 0.042, 0.096, 0.8724], ["Ge", 0.6777, 0.5036, 0.9354], ["O", 0.9004, 0.7164, 0.7041], ["O", 0.8314, 0.4903, 0.9133], ["O", 0.2885, 0.363, 0.8617], ["Hf", 0.2404, 0.3427, 0.8066], ["Hf", 0.2396, 0.1591, 0.86], ["O", 0.1963, 0.8523, 0.6439], ["O", 0.3025, 0.5397, 0.822], ["Hf", 0.9346, 0.0756, 0.8289], ["O", 0.0188, 0.4694, 0.9587], ["O", 0.8619, 0.8674, 0.841], ["Ge", 0.5903, 0.9178, 0.849], ["Hf", 0.319, 0.7826, 0.8833], ["O", 0.0821, 0.0006, 0.7456], ["O", 0.8251, 0.1604, 0.9594], ["O", 0.8055, 0.5296, 0.7451], ["O", 0.5341, 0.5404, 0.6471], ["O", 0.758, 0.0506, 0.8486], ["O", 0.0604, 0.9085, 0.9164], ["Ge", 0.2226, 0.0003, 0.9314], ["O", 0.988, 0.4872, 0.8628], ["O", 0.7114, 0.3564, 0.96], ["O", 0.0673, 0.6224, 0.6999], ["O", 0.7961, 0.9076, 0.904], ["Hf", 0.9568, 0.925, 0.7136], ["O", 0.944, 0.9447, 0.6424], ["Ge", 0.8281, 0.9848, 0.6606], ["O", 0.0468, 0.5698, 0.647], ["Hf", 0.4002, 0.7443, 0.7384], ["Hf", 0.9365, 0.8884, 0.8836], ["O", 0.6537, 0.3817, 0.6793], ["O", 0.4992, 0.4309, 0.7451], ["O", 0.6187, 0.6104, 0.6985], ["Hf", 0.3169, 0.0317, 0.6688], ["O", 0.4288, 0.7909, 0.9175], ["O", 0.3059, 0.6685, 0.9625], ["O", 0.8234, 0.6425, 0.6481], ["Hf", 0.5355, 0.7249, 0.6767], ["O", 0.2172, 0.8647, 0.9587], ["O", 0.2259, 0.323, 0.7647], ["O", 0.2648, 0.5681, 0.8873], ["O", 0.2745, 0.9612, 0.7988], ["O", 0.4747, 0.2432, 0.8583], ["O", 0.2751, 0.2704, 0.7039], ["O", 0.3415, 0.612, 0.7037], ["O", 0.5024, 0.0609, 0.6441], ["O", 0.15, 0.1363, 0.8205], ["O", 0.5406, 0.3235, 0.9185], ["O", 0.8558, 0.0295, 0.7908], ["Hf", 0.6967, 0.8673, 0.7735], ["O", 0.7191, 0.1494, 0.7061], ["Ge", 0.3824, 0.3102, 0.9341], ["O", 0.1696, 0.357, 0.6514], ["O", 0.5093, 0.8659, 0.6983], ["Ge", 0.1724, 0.853, 0.8258], ["Ge", 0.9591, 0.5919, 0.8869], ["O", 0.7143, 0.6884, 0.7898], ["Hf", 0.6692, 0.2094, 0.6692], ["O", 0.3539, 0.6611, 0.6486], ["Ge", 0.1323, 0.265, 0.6863], ["Hf", 0.8093, 0.6691, 0.825], ["Hf", 0.1766, 0.5399, 0.6756], ["Ge", 0.9663, 0.6373, 0.73], ["O", 0.2629, 0.7572, 0.8367], ["O", 0.8896, 0.6866, 0.8707], ["O", 0.1278, 0.7014, 0.9007], ["Hf", 0.1914, 0.4829, 0.9359], ["O", 0.9917, 0.0955, 0.6879], ["O", 0.4849, 0.9805, 0.8655], ["O", 0.0779, 0.3746, 0.7006], ["O", 0.779, 0.3303, 0.6356], ["O", 0.5953, 0.9459, 0.7505], ["O", 0.5287, 0.6863, 0.7535], ["Ge", 0.3721, 0.8456, 0.9471], ["Hf", 0.2326, 0.9587, 0.7571], ["O", 0.8105, 0.1281, 0.6488], ["O", 0.5809, 0.5502, 0.8499], ["Hf", 0.5145, 0.151, 0.893], ["O", 0.2946, 0.7012, 0.7757], ["O", 0.6185, 0.5842, 0.9091], ["Hf", 0.0207, 0.7268, 0.6678], ["O", 0.5011, 0.7543, 0.8671], ["O", 0.6551, 0.8276, 0.9633], ["O", 0.311, 0.1706, 0.6457], ["O", 0.3707, 0.9192, 0.7346], ["O", 0.6952, 0.1918, 0.9055], ["Ge", 0.3322, 0.2916, 0.7409], ["O", 0.5342, 0.8409, 0.8128], ["Ge", 0.6609, 0.5331, 0.6694], ["O", 0.292, 0.159, 0.9058], ["O", 0.0463, 0.2941, 0.8299], ["O", 0.3562, 0.9724, 0.9141], ["Ge", 0.5518, 0.3909, 0.8337]]}, "definitions": "The barrier for holes is the channel's valence edge less the insulator's, and that for electrons is the insulator's conduction edge less the channel's. By our own rule, the glass's valence edge passes over one filled level for every 20 anions, which in oxides usually puts it 0.2 to 0.7 eV under the highest, and with nitrogen can put it further. Its conduction edge passes over up to as many empty levels that are spread over fewer than ten atoms.", "run_times": ["r²SCAN and HSE06 on the channel's crystal (4 atoms): 11 s on 16 vCPUs (Intel Xeon).", "melt, quench and vibrations of the glass with PET-MAD, 6 runs (105 atoms): 2,201 to 2,334 s each on 4 vCPUs (AMD EPYC).", "r²SCAN relaxation of the glass in the DFT code, 6 runs (105 atoms): 218 to 777 s each on 16 vCPUs (AMD EPYC, Intel Xeon).", "levels of the glass in the DFT code, once with HSE06 and twice with dielectric-dependent PBE0, 6 runs (105 atoms): 454 to 1,635 s each on 16 vCPUs (AMD EPYC, Intel Xeon).", "melt and quench of the insulator on the channel with PET-MAD, 10 runs (288 atoms): 1,065 to 1,591 s each on 16 vCPUs (AMD EPYC).", "r²SCAN relaxation of the stack in the DFT code, 10 runs (378 atoms): 314 to 1,079 s each on 16 vCPUs (AMD EPYC, Intel Xeon)."]}